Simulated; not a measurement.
{"formula": "Ga2CrSbO8", "space_group": "Cmmm", "property": "dielectric response", "method": {"name": "r²SCAN+U (U = 1 eV on Cr) finite displacements for the vibrations and the Born charges, by forces and Berry phases, and HSE06 perturbation theory for the electronic permittivity, at 0 K, in its magnetic order", "program": "dft", "known_error": "In our tests of this method on magnetic insulators in which HSE06 gave a value, most of them with a U, the electronic permittivity was typically 5% from the measured one (12 crystals, whose mean errors reached 10%), and the static one typically 7% (15, many measured at room temperature, whose mean errors reached 21%)."}, "notes": ["Perturbation theory here doesn't take r²SCAN with spin, so the electronic permittivity is HSE06's, on the same structure.", "The indices and the reflectance, at normal incidence, hold well below the gap and above the vibrations, and the polarisability is by Clausius and Mossotti's relation. A single permittivity is a mean over directions, and the single index and the reflectance follow from the mean electronic permittivity. The principal indices are listed lowest first, and the birefringence is their spread.", "Tensors have x along a and y in the plane of a and b, and a Born tensor is that of the atom at its site's listed position, with a row for each direction of the field. An element's sites are numbered in the structure's order.", "The listed frequencies are harmonic, at Γ and transverse, with each degenerate set given once. Stability away from Γ wasn't calculated.", "The values leave out spin–orbit coupling.", "The remaining notes are on the crystal's structure and ground state.", "r²SCAN+U can choose the wrong magnetic order, or give one to a crystal that really has none."], "caution": "Some of these results are doubtful; see the notes after them.", "values": {"static_permittivity": 48.6, "electronic_permittivity": 5.91, "ionic_permittivity": 42.7, "refractive_index": 2.43, "principal_refractive_indices": [2.159, 2.444, 2.662], "birefringence": 0.503, "reflectance_below_the_gap": 0.174, "electronic_polarisability_Å3_per_formula_unit": 18.1, "static_permittivity_tensor": [[98.9, 0, 0], [0, 17.1, 0], [0, 0, 29.7]], "electronic_permittivity_tensor": [[7.08, 0, 0], [0, 4.66, 0], [0, 0, 5.97]], "born_charges_e": [{"site": "Ga", "mean": 4.36, "tensor": [[5.3, 0, 0], [0, 4.27, 0], [0, 0, 3.49]]}, {"site": "Cr", "mean": 6.39, "tensor": [[7.68, 0, 0], [0, 4.76, 0], [0, 0, 6.72]]}, {"site": "Sb", "mean": 4.87, "tensor": [[4.11, 0, 0], [0, 2.67, 0], [0, 0, 7.85]]}, {"site": "O1", "mean": -2.86, "tensor": [[-5.51, 0, 0], [0, -1.28, 0], [0, 0, -1.78]]}, {"site": "O2", "mean": -2.44, "tensor": [[-2.94, 0, 0], [0, -1.41, 0], [0, 0, -2.96]]}, {"site": "O3", "mean": -2.35, "tensor": [[-1.37, 0, 0], [0, -2.65, 0.63], [0, 0.84, -3.02]]}], "infrared_active_frequencies_cm-1": [144, 144, 148, 241, 244, 295, 368, 371, 392, 409, 465, 524, 531, 613, 620, 676, 688], "permittivity_that_each_adds": [3.15, 28.9, 0.23, 0.06, 3.01, 0.03, 3.43, 0.26, 0.8, 1.25, 0.47, 0.09, 0.05, 0.02, 0.52, 0.36, 0.0], "other_optical_frequencies_cm-1": [141, 169, 187, 302, 317, 328, 341, 449, 450, 481, 548, 556, 563, 635, 727, 815], "highest_polar_longitudinal_frequency_cm-1": 802}, "structure": {"cell": {"a": 6.294, "b": 6.465, "c": 5.997}, "sites": [["Ga", "4k", 0, 0, 0.2461], ["Cr", "2b", 0.5, 0, 0], ["Sb", "2c", 0.5, 0, 0.5], ["O", "4g", 0.2104, 0, 0], ["O", "4h", 0.1927, 0, 0.5], ["O", "8n", 0, 0.3068, 0.2389]], "relaxed_in": "r²SCAN+U (U = 1 eV on Cr)", "starting_structure": "a calculated one from the Alexandria database"}, "ground_state": {"method": "r²SCAN+U", "program": "dft", "energy_above_hull_meV_per_atom": 70, "magnetic_order": "antiferromagnetic"}, "notes_on_the_results": {"notes": ["Of the 42.7 that the ions add to the mean permittivity, 28.9 comes from the vibration at 144 cm⁻¹ (kinetic energy 53% O and 40% Ga) and 3.43 from that at 368 cm⁻¹ (62% O, 21% Ga and 14% Sb). The lowest vibration that adds 0.1 or more is at 144 cm⁻¹ (40% Ga, 36% Sb and 14% Cr), and adds 3.15. The polar vibrations' mean frequency, weighted by what each adds and taken over inverse squares, is 161 cm⁻¹.", "The lowest optical vibration's kinetic energy is 100% O, and the highest one's 100% O.", "Where the gap without exact exchange is narrow or closed, as it is here, HSE06's electronic permittivity can be far off.", "Whether it has a gap depends on its magnetic state, since it is a metal in at least one other that was tried.", "The structure's symmetry forbids piezoelectricity.", "For comparison, the crystal was relaxed again and calculated wholly in PBEsol, with a U of 2.8 eV on Cr. Its volume there is 0.6% larger. Its gap on the k-mesh is then 0.19 eV. That gives a mean electronic permittivity of 8.16 and a static one of 47.3, with the lowest vibration at 127 cm⁻¹. That relaxation, and any run in PBEsol with phonons or Berry phases, count in this record's times, but not in its values.", "The remaining notes are on the crystal's structure and ground state.", "In our tests on oxides of tetravalent or pentavalent Cr, so narrow a gap in r²SCAN with a U was typically a quarter of HSE06's. So it may be several times too narrow, though the only one that we could set against measurement was too wide."]}, "run_times": {"this_property": ["r²SCAN+U finite-difference Γ-point phonons with their ground state (24 atoms, 144 k-points, spin-polarised): 7.5 min on 16 vCPUs (Intel Xeon).", "r²SCAN+U single point with Berry-phase polarisation, 18 runs (24 atoms, 256 k-points, spin-polarised): 23 s to 2.7 min each on 16 vCPUs, summing to 24 min.", "HSE06 single point (24 atoms, 32 k-points, spin-polarised): 5.8 min on 16 vCPUs (Intel Xeon).", "HSE06 DFPT permittivity and Born charges with their ground state (24 atoms, 32 k-points, spin-polarised): 33 min on 32 vCPUs (Intel Xeon).", "PBEsol+U single point, 4 runs (24 atoms, spin-polarised): from 9 s (18 k-points, light settings) to 22 s (36 k-points) on 4 vCPUs (AMD EPYC), summing to 56 s.", "PBEsol+U single point (24 atoms, 144 k-points, spin-polarised): 13 s on 16 vCPUs (AMD EPYC).", "PBEsol+U search for the lowest filling of the orbitals, 2 runs (24 atoms, 16 k-points, spin-polarised, light settings): 14 to 26 s each on 4 vCPUs (AMD EPYC).", "PBEsol+U relaxation (24 atoms, 100 k-points, spin-polarised, 6 steps): 15 s on 16 vCPUs (AMD EPYC).", "PBEsol+U single point with band energies, 3 runs (24 atoms, 144 k-points, spin-polarised): from 9 s (bands at 7 k-points) to 25 s (bands at 103 k-points) on 16 vCPUs (AMD EPYC), summing to 46 s.", "PBEsol+U DFPT Γ-point phonons, permittivity and Born charges with their ground state (24 atoms, 144 k-points, further k-points of its own for the field's response, spin-polarised): 5.2 min on 16 vCPUs (Intel Xeon).", "Together these used 30 vCPU-hours."]}}